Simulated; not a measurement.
{"fragment": "CH3NCH", "formula": "C2H4N", "face": "Ru(0001)", "about": "Part of a network of reactions for the thermal atomic layer deposition of Ru on itself. The slab was cut from the crystal at rev-vdW-DF2's lattice (a = 2.711, c = 4.276 Å), and is 6.4 Å thick, with its lowest 50% of atoms held. In rev-vdW-DF2's tests of this slab with Cl, CO and an adatom, a finer k-mesh than the energies' moved an energy of adsorption by up to 0.01 eV (0.5%), a wider cell (where the site was the same) by 0.01 eV (0.6%), and more held layers by 0.07 eV (3.3%), where the percentages are of those energies' mean size.", "method": "Plane-wave PAW DFT. rev-vdW-DF2 made the structures and vibrations, from starts that learned potentials proposed, and r²SCAN+rVV10, optB88-vdW and RPBE are single points on those structures. optB88-vdW is close kin to rev-vdW-DF2, so their agreement shows little, and RPBE has no dispersion, so it binds large fragments too weakly. A star marks what is adsorbed. Each fragment is alone in its cell on a clean face, where a film that grows is crowded and rough. Energies are electronic, with no zero-point energy unless they say so. The slab is Ru64, with its lowest 32 atoms held, in a cell of 1.02 nm² by 22.5 Å, with a dipole correction. Its k-mesh is 2×2 shifted for structures and 3×3 shifted for energies, which are extrapolated from a Gaussian smearing of 0.2 eV. Each energy had a search for lower electronic states. rev-vdW-DF2's also tested for a magnet, and the other methods have spin only where it found one. Free molecules and solids were relaxed in rev-vdW-DF2 too, in cells and meshes of their own, and each method has one cutoff for them and the slab. Atoms count as bonded within 1.22 times the sum of their covalent radii plus 0.1 Å, and hollows of different stacking aren't told apart. Wavenumbers are with the slab held still, so by the reduced mass the stretch of a bond to one of its atoms is too low, by up to about half where that atom is much the lighter.", "search": "The learned potential PET-MAD relaxed 112 starts, which were made by docking it at random sites. It then tried 64 changes to the lowest. Another learned potential relaxed 144 more starts. DFT relaxed 5 of the proposed structures.", "known_errors": ["Against 9 binding energies of H, O and small molecules on Ru, Rh and Ir, derived from measurements, the mean absolute error was 0.33 eV (29% of the mean size) in rev-vdW-DF2, 0.49 (43%) in r²SCAN+rVV10, 0.33 (29%) in optB88-vdW and 0.29 (25%) in RPBE. In rev-vdW-DF2, all of them were too strong. RPBE's error is mostly that of NH₃ and two alkanes, which it binds too weakly or not at all. In rev-vdW-DF2, 7 differences between them of over 0.2 eV (0.61 on average) were 25% off, and 100% had the right sign. So rev-vdW-DF2 missed our pass mark (0.2 eV and 25%, with differences under 50% off and 85% right in sign). Trends between faces are barely tested. No measured case had a halogen, a precursor or a large ligand, or was on Mo or a compound.", "A random 75 early fragments were searched again, about three times as hard and from another seed. In rev-vdW-DF2 that found a state over 0.1 eV lower (3% of a mean formation energy) in 6 of them, by at most 0.8 eV. The larger ones among them had had about 50 to 65 starts on PET-MAD, where later ones have 112."], "formation_energy_eV": {"reaction": "2 CH4(g) + NH3(g) → CH3NCH* + 3.5 H2(g)", "rev-vdW-DF2": 1.23, "r²SCAN+rVV10": 1.43, "optB88-vdW": 1.26, "RPBE": 2.45, "range": "1.22 eV, 77% of their mean size (0.20 eV without RPBE)", "signs": "agree"}, "in_rev-vdW-DF2": {"bonded": "C to 2 Ru; N to 2 Ru", "bonds_to_the_slab_Å": {"C1–Ru(s)": [2.02, 2.23], "N3–Ru(s)": [2.09, 2.19]}, "own_bonds_Å": {"C1–H2": 1.1, "C1–N3": 1.36, "N3–C4": 1.47, "C4–H5": 1.1, "C4–H6": 1.1, "C4–H7": 1.1}, "bader_charge_e": -0.46, "bader_charges_e": {"C1": 0.16, "H2": 0.06, "N3": -1.08, "C4": 0.32, "H5": 0.03, "H6": 0.04, "H7": 0.03}, "work_function_eV": {"clean": 5.3, "with_it": 4.57}, "d_band_centre_of_the_bonded_atoms_when_clean_eV": -1.46, "largest_move_of_a_slab_atom_Å": 0.1, "wavenumbers_cm-1": "115 153 166 241 269 349 398 626 753 928 1074 1074 1200 1258 1387 1415 1427 2918 2953 2995 3008", "poses_and_their_eV_above_it_on_the_structures_mesh": [["C to 2 Ru; N to 2 Ru", 0.0], ["C to 2 Ru; N to 2 Ru", 0.02], ["C to 2 Ru; N to 2 Ru", 0.1]], "structure_Å": "C1 0.00 0.00 1.69; H2 0.54 0.33 2.59; N3 -0.61 -1.22 1.73; C4 -0.63 -2.01 2.96; H5 0.33 -1.93 3.49; H6 -1.44 -1.64 3.61; H7 -0.83 -3.07 2.72; Ru(s) -0.49 1.08 0.05; Ru(s) 0.84 -1.32 0.10; Ru(s) -1.86 -1.34 0.05"}, "run_times": ["a search for a fragment's poses with the learned potential PET-MAD (71 atoms): 328 s on 16 vCPUs (AMD EPYC).", "relaxations with a learned potential, and not DFT (71 atoms): 7 s on one shared H100.", "rev-vdW-DF2 relaxation of a slab, 6 runs (64 to 71 atoms): 29 to 252 s each on 16 vCPUs (AMD EPYC, Intel Xeon).", "rev-vdW-DF2 single point on a slab, with a search for lower electronic states, 3 runs (64 to 71 atoms): 16 to 310 s each on 16 vCPUs (AMD EPYC).", "r²SCAN+rVV10 single point on a slab, with a search for lower electronic states, 2 runs (64 to 71 atoms): 130 to 156 s each on 16 vCPUs (AMD EPYC).", "optB88-vdW single point on a slab, with a search for lower electronic states, 2 runs (64 to 71 atoms): 32 to 55 s each on 16 vCPUs (AMD EPYC).", "RPBE single point on a slab, with a search for lower electronic states, 2 runs (64 to 71 atoms): 24 to 38 s each on 16 vCPUs (AMD EPYC).", "rev-vdW-DF2 force constants of an adsorbate by finite differences in the DFT code, 2 runs (71 atoms): 257 to 448 s each on 16 vCPUs (AMD EPYC)."]}